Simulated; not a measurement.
{"formula": "Tl3SmSc2Te6", "space_group": "C2/m", "property": "refractive index and optical absorption", "method": {"name": "r²SCAN+rVV10 by independent particles, moved to HSE06's gap, without excitons, local fields, phonons or spin–orbit coupling", "program": "our DFT code", "known_error": "We have no test with 4f electrons held in the core, and in our tests on 54 other crystals with direct gaps over 1.2 eV, it missed the refractive index measured below the gap by 3% on average."}, "notes": ["Coordinates of k are in the reciprocal axes of the conventional cell.", "The remaining notes are on the crystal's structure and ground state.", "Sm is calculated as trivalent, with its 4f electrons held in the core, so their moment and levels are left out. Its PAW file is pslibrary's, regenerated with an added f projector that was set by agreement with VASP.", "Sm's empty 4f level may really lie below the conduction band, and narrow the gap.", "Without spin–orbit coupling, a narrow gap in r²SCAN+rVV10 of a compound of Sb, Te, Hg or Tl can be too wide as well as too narrow.", "With spin–orbit coupling a gap in r²SCAN+rVV10 is usually too narrow, so it needn't be nearer the real one than the gap without.", "The ground state's values with spin–orbit coupling are our DFT code's without it, plus the changes that VASP finds in r²SCAN, since our DFT code can't add it with our PAW files that hold 4f electrons in the core."], "caution": "Some of these results are doubtful; see the notes after them.", "structure": {"cell": {"a": 7.477, "b": 12.927, "c": 8.429, "beta": 107.17}, "sites": [["Tl", "2a", 0, 0, 0], ["Tl", "4g", 0, 0.3402, 0], ["Sm", "2d", 0, 0.5, 0.5], ["Sc", "4h", 0, 0.1676, 0.5], ["Te", "4i", 0.2185, 0, 0.7057], ["Te", "8j", 0.2453, 0.3252, 0.7116]], "relaxed_in": "r²SCAN+rVV10", "starting_structure": "a calculated one from the Alexandria database"}, "values": {"refractive_index_at_long_wavelengths": 3.14, "electronic_permittivity": 9.84, "refractive_index_at_589_nm": 3.84, "refractive_index_at_589_nm_by_polarisation": {"at 6° from c": 3.82, "along b": 3.85, "nearly perpendicular to the bc plane": 3.86}, "birefringence_at_long_wavelengths": 0.09, "birefringence_at_589_nm": 0.04, "abbe_number": null, "onset_of_direct_absorption_at_1_per_μm_eV": 1.8, "onset_above_band_gap_eV": 1.13, "onset_of_direct_absorption_at_10_per_μm_eV": 2.31, "direct_absorption_at_589_nm_per_μm": 2.1, "efficiency_of_an_ideal_solar_cell_0.5_μm_thick_by_direct_absorption_percent": 7.5}, "ground_state": {"method": "r²SCAN+rVV10", "program": "our DFT code", "energy_above_hull_meV_per_atom": 8, "magnetic_order_without_4f_moments": "none"}, "notes_on_the_results": {"notes": ["Every transition is moved up by 0.43 eV, which makes the least direct gap 1.24 eV, as in HSE06. The band gap in HSE06 is 0.68 eV, and without phonons nothing is absorbed between the two.", "The transition across r²SCAN+rVV10's least direct gap, at the zone-boundary point k = (0, 0, 0.5), is forbidden or nearly so: its Kane energy 2|p|²/m is under 0.01 eV. The first transition at that point whose mean Kane energy is 1 eV or more lies 1.03 eV higher.", "Direct absorption that is under 1 per μm, but can still matter in a thick piece, begins at the least direct gap of 1.24 eV.", "Some polarisation reaches 1 per μm at 1.59 eV, and at 2.05 eV all of them do, a spread of 0.47 eV. The first polarisation lies nearly perpendicular to the ab plane and the last at 4° from a, 89° apart.", "Up to 8 eV, the mean ε₂, smoothed by 0.1 eV, has a peak of 18 at 4.2 eV.", "Light of 589 nm lies above the direct gap, so the index there is the real part of a complex one, which we haven't tested and which can change fast with the wavelength. The mean index rises by 0.4612 from 656 to 486 nm, for an Abbe number of 6.2, which doesn't count, since the crystal absorbs at or near those wavelengths.", "Sunlight (AM1.5G) offers 61.1 mA/cm² above the band gap of 0.68 eV, of which a film 500 nm thick on a mirror, with no reflection at its front, absorbs 21.6 by direct transitions. With only the radiative loss of a perfect absorber with that gap, a film's efficiency would be 7.5%. With so indirect a gap a real film also absorbs with a phonon's help, as silicon does, and could be far more efficient.", "With Tl, spin–orbit coupling could lower the edge by anything from almost nothing to about 1.2 eV, and no value from this spectrum is corrected for that. If p, d or f levels of Tl and Te form a band edge, spin–orbit coupling mixes them, which can brighten a weak or forbidden transition, though not one that parity forbids, and can shrink the spread between polarisations. The 4f electrons of Sm are held in the core, so every transition from or to them is missing, and the real crystal can absorb light below these onsets.", "Spin–orbit coupling, which is left out, may take much of so narrow a gap or invert it, which would make this spectrum's edge false.", "The onsets share the error of HSE06's gap. We have no test on a narrow gap among heavy atoms with 4f electrons in the core, and in our tests on 56 compounds of Tl, Pb or Bi, HSE06 without spin–orbit coupling missed the measured gap by 0.5 eV on average, and was usually too wide.", "The remaining notes are on the crystal's structure and ground state.", "The ground state's band edges weren't searched for again with spin–orbit coupling, so its gap with that may be too wide."]}, "run_times": {"this_property": ["Our DFT code, HSE06 single point with band energies (12 atoms, 45 k-points, bands at 6 k-points): 3.3 min on 16 vCPUs (AMD EPYC).", "Our DFT code, r²SCAN+rVV10 single point with independent-particle optics (12 atoms, 100 k-points, 167 bands, k·p interpolation between the k-points): 57 s on 16 vCPUs (Intel Xeon).", "Our DFT code, r²SCAN+rVV10 single point with independent-particle optics (12 atoms, 100 k-points, 1 k-point for the optics, 35 empty bands): 74 s on 16 vCPUs (Intel Xeon).", "Together these used 87 vCPU-minutes."]}}